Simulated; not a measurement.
{"what": "The least recoil energy that knocks MoO off a surface, as in sputtering and in the ion step of plasma atomic layer etching", "surface": "a monolayer of MoS₂, then modified (S replaced by 2 O: 12 in the cell, or 8.6 per nm²)", "kick": "It's given to the group MoO, led by its Mo, with ligands that it shared with its neighbours, along the outward normal. All its atoms get the same velocity, whereas a real collision usually hits one. Of a recoil of the Mo alone, only 86% would be the motion of the group as a whole, so its threshold could be quite different.", "series": "Other records change the material, its ending, the modifier, its coverage, the kicked atoms or the angle.", "method": "Born–Oppenheimer molecular dynamics in plane-wave PAW DFT, with r²SCAN in VASP, a cutoff of 400 eV and no dipole correction. It has Γ alone, Gaussian smearing of 0.08 eV, whose free energy it follows, and the PAW files Mo, O and S.", "search": "The kicked atoms are given one common velocity, and the rest start still, at 0 K. Velocity Verlet moves them on VASP's forces, with no thermostat and a time step that keeps each move under about 0.1 Å. As bonds stretch, the electrons are solved again from spin-polarised starts, and a lower state is taken. A trial near the threshold then goes back to about where that state became the lower. The energy that it still gains is added to the outward motion of the kicked atoms and their ligands. A trial ends once the leading atom has turned back, or has come clear, with whatever it carries, by 2.5 Å more than the covalent radii's sum and at least 4 Å, or by 0.8 Å less once it's over the whole slab and pulled by under 0.2 eV/Å. One that does neither in 1.6 ps or 700 steps, or that nears the slab's next image, counts as not leaving. One that is clear counts as leaving if it has energy to spare. That is its kinetic energy along the normal, less the binding that remains and the numerical drift of the total energy, of which a hot molecule, or one with atoms that weren't kicked, is charged only its rise's share. The binding comes from the slab and the fragment calculated apart, each neutral and as it stands. Kicks are tried until one that takes it off and one that doesn't lie within 6%. That assumes that a stronger kick never does less, which can fail where the atom runs into others or can take them with it. Where that seemed likely, a weaker kick was tried too.", "limits": "This is one site and one direction, and counts only the first flight. What leaves is taken to be neutral, and the electrons stay in their lowest state that was found. Their total spin is free to change, which a real flight may be too quick for, and would then cost more. There are no vibrations, which would spread the threshold, and no spin–orbit coupling, which would lower it for a heavy open-shell atom. It isn't the ion energy at which sputtering begins, since an ion passes on only part of its energy, and that has to be turned outwards.", "check_against_measurements": "Three thresholds in r²SCAN were checked against electron-beam damage. A threshold's largest part is the energy to free an atom, which was checked by 24 elements' cohesive energies, without zero-point or spin–orbit terms. In r²SCAN those are a mean of 0.36 eV (6%) off, and the differences between elements 0.51 eV (25%), of which 94% have the right sign. The three thresholds meet the marks that were set beforehand, and those differences miss theirs, of 20%. Neither check has a surface of this sort, so it's unchecked.", "slab": "Mo₁₆O₂₄S₂₀, over 140 Å². The sheet has the bulk crystal's lattice, and hangs free. The modified layer is the lowest, in r²SCAN+rVV10 in our DFT code, of those that learned potentials proposed after 24,280 trial structures. A plasma leaves a layer that is less ordered, and often thicker. Its lattice is r²SCAN+rVV10's, from our DFT code. Its free atoms were relaxed in r²SCAN in VASP, to a largest force of 0.04 eV/Å.", "threshold_in_r²SCAN": {"eV": 11.7, "between_eV": [11.34, 11.96], "found": "as the middle of those two kicks, to within 2.7%", "the_Mo_leaves_just_above_it_as": "MoO₂"}, "the_kicked_atoms": {"about": "In r²SCAN, before the kick. Bonds are judged by distance, up to 1.25 times the covalent radii's sum, but none is counted between a compound's cations, and only one for an H on a non-metal. Bader's charges scatter by about 0.1 e between like atoms.", "kicked_mass_Da": 111.9, "depth_of_the_Mo_under_the_highest_atom_Å": 3.35, "bonds_to_the_rest_Å": {"Mo–S": [2.4, 2.48, 2.64], "Mo–O": [2.0, 2.02, 2.04], "O–Mo": [1.99]}, "bonds_within_the_group_Å": {"Mo–O": [1.89]}, "Bader_charges_e": {"the_kicked_Mo": 1.89, "the_whole_group": 1.11, "mean_of_the_atoms_that_hold_it": {"Mo": 1.79, "O": -0.9, "S": -0.53}}, "the_slab's_gap_on_these_k_points_eV": 0.8}, "frozen_removal_energy": {"about": "The energy to take the kicked atoms far away with every atom frozen, theirs and the slab's, as single points on the r²SCAN structure. The slab and the free atoms are each neutral, and each the lowest that a few starting spins led to. The other methods start from r²SCAN's electronic states, and only rVV10 has long-range dispersion. Nothing relaxes, so it's more than a desorption energy.", "eV": {"r²SCAN": 13.06, "r²SCAN+rVV10": 13.48, "PBEsol": 14.05, "RPBE": 11.34, "HSE06": 12.88}, "the_methods": "agree that it costs energy", "spread_eV": 2.71, "spread_%_of_r²SCAN's": 20.7, "moments_in_r²SCAN_μB": {"free MoO": 4, "the slab that is left": 2.0}}, "trials_in_r²SCAN": [{"kick_eV": 11.34, "outcome": "the Mo turned back", "after_fs": 360, "steps_calculated": 132, "highest_rise_of_the_group's_centre_Å": 4.16, "gained_by_changes_of_spin_state_eV": 0.07, "drift_of_the_total_energy_%_of_the_kick": 1.7}, {"kick_eV": 11.96, "outcome": "MoO₂ leaves", "after_fs": 246, "steps_calculated": 95, "highest_rise_of_the_group's_centre_Å": 4.69, "kinetic_energy_along_the_normal_eV": 0.56, "binding_that_remains_eV": 0.24, "spare_eV": 0.23, "gained_by_changes_of_spin_state_eV": 0.01, "drift_of_the_total_energy_%_of_the_kick": 1.4}, {"kick_eV": 12.62, "outcome": "MoO₂ leaves", "after_fs": 204, "steps_calculated": 85, "highest_rise_of_the_group's_centre_Å": 4.73, "kinetic_energy_along_the_normal_eV": 1.28, "binding_that_remains_eV": 0.31, "spare_eV": 0.87, "gained_by_changes_of_spin_state_eV": 0.03, "drift_of_the_total_energy_%_of_the_kick": 1.3}, {"kick_eV": 18.58, "outcome": "MoO₂ leaves", "after_fs": 136, "steps_calculated": 83, "highest_rise_of_the_group's_centre_Å": 5.25, "kinetic_energy_along_the_normal_eV": 6.68, "binding_that_remains_eV": 0.27, "spare_eV": 6.31, "gained_by_changes_of_spin_state_eV": 0.03, "drift_of_the_total_energy_%_of_the_kick": 0.8}], "the_slowest_flight_that_left": {"about": "In r²SCAN, after the kick of 11.96 eV. The rise, the kinetic energy and the pull are along the normal, for the centre of mass of the kicked atoms with any ligands that hung on them, less any that have broken away. Their moment is that within the PAW spheres, which hold only part of it.", "columns": ["fs", "rise_Å", "kinetic_energy_eV", "the_cell's_potential_energy_eV", "pull_back_eV_per_Å", "moment_μB"], "rows": [[13.24, 0.58, 9.6, 2.04, 5.02, 0.0], [24.29, 1.0, 7.87, 3.24, 3.31, 0.0], [39.13, 1.53, 6.79, 4.19, 2.53, 1.41], [55.26, 2.05, 5.18, 5.19, 3.49, 1.56], [71.91, 2.51, 3.63, 6.27, 3.05, 1.6], [95.89, 3.04, 2.25, 7.87, 2.62, 1.61], [125.77, 3.53, 1.13, 8.32, 0.47, 1.54], [167.59, 4.02, 0.63, 8.81, -0.07, 1.36], [221.59, 4.51, 0.36, 8.95, 0.42, 1.44]], "hardest_pull_eV_per_Å": 5.46, "at_a_rise_of_Å": 0.4, "as_MoO₂_comes_clear": {"angle_from_the_normal_deg": 24, "kinetic_energy_of_its_sideways_motion_eV": 0.11, "kinetic_energy_of_its_rotation_and_vibration_eV": 0.46, "kinetic_energy_of_the_slab_eV": 1.87, "largest_move_of_an_atom_of_the_slab_Å": 1.69}}, "tests_of_the_method": {"The frozen removal energy in r²SCAN on a shifted 2×2 mesh": {"eV": 13.17, "difference_eV": 0.11, "difference_%": 0.9}}, "structure": {"about": "In Å, with atoms counted from 0.", "cell": [[12.693, 0.0, 0.0], [-6.346, 10.992, 0.0], [0.0, 0.0, 19.3]], "symbols": ["S", "S", "S", "S", "S", "S", "S", "S", "S", "S", "S", "S", "S", "S", "S", "S", "Mo", "Mo", "O", "O", "O", "Mo", "Mo", "Mo", "Mo", "Mo", "Mo", "S", "S", "O", "O", "O", "O", "O", "O", "O", "O", "O", "S", "Mo", "Mo", "Mo", "Mo", "Mo", "Mo", "S", "O", "O", "O", "O", "O", "O", "O", "O", "Mo", "Mo", "O", "O", "O", "O"], "positions": [[1.522, 0.88, 1.935], [-0.145, 3.657, 2.063], [-1.631, 6.384, 2.021], [-3.201, 9.234, 2.207], [4.732, 0.845, 1.901], [3.128, 3.658, 1.769], [1.57, 6.398, 1.686], [0.045, 9.186, 1.839], [7.946, 0.908, 1.991], [6.392, 3.676, 1.821], [4.842, 6.468, 1.81], [3.206, 9.172, 1.978], [11.066, 0.737, 2.282], [9.514, 3.688, 2.285], [7.934, 6.422, 2.209], [6.297, 9.201, 2.292], [3.13, 1.879, 3.4], [1.607, 4.645, 3.364], [1.682, 1.247, 4.67], [4.515, 6.241, 4.519], [0.735, 4.926, 7.033], [-4.813, 10.378, 3.847], [0.104, 7.341, 3.367], [-1.448, 10.005, 3.549], [3.108, 7.196, 3.328], [6.148, 7.147, 3.731], [4.63, 9.687, 3.946], [-3.196, 9.261, 6.469], [-1.65, 11.938, 5.021], [-2.344, 8.883, 5.072], [2.966, 8.719, 4.637], [8.002, 8.284, 4.23], [0.158, 9.08, 4.568], [-4.19, 10.209, 5.87], [-3.731, 8.01, 6.865], [-2.26, 9.934, 7.291], [5.666, 8.557, 5.048], [-0.346, -0.027, 4.686], [3.183, 3.746, 4.937], [0.105, 1.775, 3.62], [-1.421, 4.68, 3.91], [6.221, 1.858, 3.423], [4.702, 4.564, 3.312], [9.137, 1.884, 3.881], [7.645, 4.507, 3.714], [-0.159, 3.975, 6.492], [0.322, 3.808, 4.77], [6.069, 3.59, 4.548], [11.028, 2.599, 4.286], [9.547, 0.008, 4.446], [-1.488, 4.513, 6.08], [-0.175, 2.638, 6.951], [8.701, 3.293, 5.001], [9.448, 5.517, 4.297], [-2.978, 7.398, 3.813], [1.573, 9.995, 3.566], [1.161, 11.933, 4.65], [7.119, 5.965, 4.933], [-1.191, 6.593, 4.675], [1.59, 6.386, 4.444]], "held_atoms": [], "kicked_atoms": [26, 36], "direction_of_the_kick": [0, 0, 1], "moves_of_over_0.2_Å_by_the_end_of_the_trial_at_11.96_eV": {"S 0": [0.04, -0.09, 0.33], "S 3": [0.04, -0.08, 0.31], "S 4": [-0.13, -0.02, 0.3], "S 5": [-0.03, -0.09, 0.29], "S 6": [0.02, 0.02, 0.24], "S 7": [0.02, 0.12, 0.23], "S 10": [0.06, 0.08, 0.42], "S 12": [0.07, 0.3, 0.16], "S 14": [0.0, 0.13, 0.37], "S 15": [-0.17, 0.29, 1.66], "Mo 16": [-0.07, 0.0, 0.35], "O 18": [-0.26, -0.07, 0.15], "O 19": [0.1, 0.06, 0.34], "O 20": [0.02, 0.14, 0.28], "Mo 21": [0.37, -0.16, 0.43], "Mo 23": [-0.01, 0.02, 0.33], "Mo 24": [-0.02, 0.19, 0.24], "Mo 25": [0.2, -0.17, 0.57], "Mo 26": [-0.32, -0.37, 4.78], "S 27": [0.29, 0.04, 0.42], "S 28": [0.0, 0.02, 0.31], "O 29": [0.15, -0.04, 0.41], "O 30": [-0.23, 0.0, 0.24], "O 31": [0.13, -0.23, 0.55], "O 32": [0.01, 0.08, 0.19], "O 33": [0.05, -0.2, 0.48], "O 34": [0.52, 0.05, 0.64], "O 35": [0.23, 0.3, 0.23], "O 36": [-0.87, 2.41, 4.12], "O 37": [-0.44, -2.9, 4.23], "S 38": [-0.08, 0.03, 0.31], "Mo 39": [-0.11, 0.33, 0.11], "Mo 41": [-0.06, -0.03, 0.19], "Mo 42": [-0.03, -0.06, 0.28], "S 45": [-0.07, 0.13, 0.49], "O 46": [-0.1, 0.19, 0.05], "O 47": [0.0, -0.06, 0.2], "O 48": [-0.05, 0.16, 0.15], "O 50": [-0.08, 0.01, 0.68], "O 51": [0.24, 0.09, 0.21], "O 52": [-0.1, -0.11, 0.15], "O 53": [0.04, -0.11, 0.21], "Mo 54": [0.07, -0.05, 0.29], "Mo 55": [0.09, 0.09, 0.21], "O 57": [0.11, -0.2, 0.4], "O 58": [0.03, -0.08, 0.2]}}, "run_times": ["r²SCAN relaxation in VASP (60 atoms): 1,520 s on 16 vCPUs (AMD EPYC).", "single point in VASP (r²SCAN), 7 runs (57 to 60 atoms): 104 to 1,173 s each on 16 vCPUs (AMD EPYC, Intel Xeon).", "single points of a free atom or molecule in VASP, in several spin states (r²SCAN), 4 runs (2 to 3 atoms): 225 to 607 s each on 16 vCPUs (AMD EPYC, Intel Xeon).", "a leg of a r²SCAN trajectory in VASP, 15 runs (60 atoms): 1,883 to 5,032 s each on 16 vCPUs (AMD EPYC, Intel Xeon).", "single points in VASP (r²SCAN, r²SCAN+rVV10, PBEsol, RPBE), 2 runs (58 to 60 atoms): 237 to 395 s each on 16 vCPUs (AMD EPYC).", "single points of a free atom or molecule in VASP, in several spin states (r²SCAN, r²SCAN+rVV10, PBEsol, RPBE) (2 atoms): 369 s on 16 vCPUs (Intel Xeon).", "r²SCAN single point in VASP, with Bader's charges by critic2 (60 atoms): 157 s on 16 vCPUs (AMD EPYC).", "single points in VASP (r²SCAN, HSE06), 2 runs (58 to 60 atoms): 492 to 1,672 s each on 16 vCPUs (AMD EPYC, Intel Xeon).", "single points of a free atom or molecule in VASP, in several spin states (r²SCAN, HSE06) (2 atoms): 435 s on 16 vCPUs (AMD EPYC)."]}